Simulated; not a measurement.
{"formula": "Ni14RhZn", "space_group": "Amm2", "property": "orbital make-up of the electronic states", "method": {"name": "r²SCAN, with Löwdin's projections of the states", "program": "our DFT code", "known_error": "In our tests on 61 crystals, our DFT code and VASP agreed within 0.05 eV on a centre and 1 point on a share nine times in ten, but another choice of orbitals often changes a share by 10 to 60% of itself, and typically moves a centre by 0.1 eV, or by 0.3 for an early metal's d and 0.7 for a metal's p."}, "notes": ["Our DFT code projects the states on free atoms' orbitals, made orthogonal by Löwdin's method, and our own script averages over energy, so counts and shares are approximate.", "A shell's centre is the mean energy of the middle 80% of its filled states, over all its element's atoms, and its marks are the means around their 10% and 90% points. Its count includes its share of the bonds, so a formally empty shell has one too.", "In our tests against measurement (in arXiv:1505.05245 and arXiv:2007.11150), r²SCAN put the d states of Zn and Cd 1.6 to 3.2 eV too high.", "Energies are from the Fermi level, and states are counted down to −12 eV, or −17 for Zn 3d. A shell may have gaps between its marks, so its centre is a mean and needn't be a level. Weight in a distant band can pull a mark far out, and the centre too.", "Densities of states are of both spins, and are converged to about 5%, except beside narrow peaks and in dips. Those at the Fermi level are averaged over about 0.1 eV, so beside a steep edge they take in its tail.", "The rest of the states lies in shells that aren't named, such as most elements' outer s, or in no orbital, as between the atoms. Most metals' empty p shells aren't projected on, so their neighbours' counts and shares take in part of that weight.", "The remaining notes are on the crystal's structure and ground state.", "r²SCAN can give a metal moments that are too large, or that the real one lacks, and can choose the wrong order."], "structure": {"cell": {"a": 8.141, "b": 4.972, "c": 8.637}, "sites": [["Ni", "2a", 0, 0, 0], ["Ni", "2a", 0, 0, 0.5003], ["Ni", "4c", 0.2476, 0, 0.1659], ["Ni", "4c", 0.2467, 0, 0.665], ["Ni", "4d", 0, 0.2506, 0.2489], ["Ni", "4e", 0.5, 0.2485, 0.5818], ["Ni", "8f", 0.2446, 0.2489, 0.4172], ["Rh", "2b", 0.5, 0, 0.8313], ["Zn", "2b", 0.5, 0, 0.3321]], "relaxed_in": "r²SCAN", "starting_structure": "a calculated one from the Alexandria database"}, "values": {"filled_shells": {"Ni 3d": {"electrons_per_atom": 8.8, "centre_eV": -2.26, "lower_mark_eV": -4.2, "upper_mark_eV": -0.7}, "Rh 4d": {"electrons_per_atom": 8.5, "centre_eV": -3.12, "lower_mark_eV": -5.4, "upper_mark_eV": -0.7}, "Zn 3d": {"electrons_per_atom": 10.0, "centre_eV": -7.45, "lower_mark_eV": -7.6, "upper_mark_eV": -6.4}}, "states_at_the_fermi_level_per_eV_per_atom": 1.13, "mean_states_per_eV_per_atom_in_ranges_from_the_fermi_level": {"−1.5 to 0 eV": 1.8, "−0.3 to 0 eV": 1.1, "0 to 0.3 eV": 1.05, "0 to 1.5 eV": 0.65}, "shares_at_the_fermi_level_percent": {"Ni 3d": 87, "Rh 4d": 4, "the rest": 8}, "states_at_the_fermi_level_per_eV_per_atom_of_its_element": {"Ni 3d": 1.13, "Rh 4d": 0.81, "Zn 3d": 0.019}}, "ground_state": {"method": "r²SCAN", "program": "our DFT code", "energy_above_hull_meV_per_atom": 50, "magnetic_order": "ferromagnetic"}, "notes_on_the_results": {"notes": ["Within 1.5 eV of the Fermi level the density of states, per eV and atom and averaged over about 0.1 eV, is highest (2.94) at −1.10 eV. Within 1.5 eV of the Fermi level it is lowest (0.29) at +1.45 eV."]}, "run_times": {"this_property": ["Our DFT code, r²SCAN single point with density of states (16 atoms, 320 k-points, 1,800-point k-mesh for the density of states, spin-polarised): 7.7 min on 16 vCPUs (Intel Xeon)."]}}